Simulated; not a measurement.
{"formula": "KAuPuSe3", "space_group": "Cmcm", "property": "relaxed structure and formation energy", "method": {"name": "r²SCAN+rVV10", "program": "dft", "known_error": "On compounds of Pa to Cm in our tests, with or without rVV10, it missed over 50 measured formation enthalpies by 0.07 to 0.08 eV per atom and 147 volumes by 2.2% on average."}, "notes": ["A learned potential took the relaxation's first steps, and DFT finished it. No distortion of lower symmetry was looked for, except any that an order of spins or orbitals brings, so the crystal may be unstable against one.", "The hull is built from a list of measured and predicted phases of these elements, in the same method. Most of those were relaxed by a learned potential and then loosely by DFT, which in a few left the potential's cell as it was.", "In our tests the cohesive energies of 22 transition metals missed by 0.4 eV per atom on average, and a compound carries its elements' errors in proportion.", "In our tests the cohesive energies of Th to Cm missed by up to 1 eV per atom.", "The density takes Pu's mass number as 244.", "A label such as Se1 counts that element's sites, in the structure's order.", "The formation energy is relative to bcc K, fcc Au, distorted δ-Pu (not its usual form, antiferromagnetic in r²SCAN+rVV10, unlike the real metal) and trigonal Se.", "Our list of phases has no other structure of this formula, so none was compared.", "A partly filled 5f shell has several states in r²SCAN, and a calculation can end in one that is up to 0.1 eV per atom above the lowest, with another gap and another ranking of the magnetic orders.", "The moments on plutonium are the spins alone, without the orbital moment, which opposes the spin and is usually as large or larger. The real moments on plutonium, and their order, may be quite different, or they may vanish. With five 5f electrons plutonium's real moment is about 1 μB at most, and with six it is zero, so a larger spin here doesn't mean a larger real moment.", "Plutonium has no stable isotope, so this crystal is radioactive.", "The calculation leaves out spin–orbit coupling, which may narrow its gap.", "r²SCAN+rVV10 can choose the wrong magnetic order, or give one to a crystal that really has none."], "structure": {"cell": {"a": 4.195, "b": 14.262, "c": 10.704}, "sites": [["K", "4c", 0, 0.2505, 0.25], ["Au", "4c", 0, 0.5471, 0.25], ["Pu", "4a", 0, 0, 0], ["Se", "4c", 0, 0.9301, 0.25], ["Se", "8f", 0, 0.3678, 0.542]], "relaxed_in": "r²SCAN+rVV10", "before_relaxation": {"source": "a calculated one from the Alexandria database", "space_group": "Cmcm", "cell": {"a": 4.216, "b": 14.816, "c": 10.724}, "sites": [["K", "4c", 0, 0.25, 0.25], ["Au", "4c", 0, 0.5458, 0.25], ["Pu", "4a", 0, 0, 0], ["Se", "4c", 0, 0.9318, 0.25], ["Se", "8f", 0, 0.3717, 0.5401]]}}, "values": {"formation_energy_eV_per_atom": -1.256, "energy_above_hull_meV_per_atom": 0, "cohesive_energy_eV_per_atom": 4.01, "band_gap_eV": 0.16, "gap_is_direct": false, "least_direct_gap_eV": 0.42, "density_g_per_cm3": 7.44, "volume_Å3_per_atom": 26.69, "magnetic_order": "antiferromagnetic", "kind_of_order_is_decided_in_this_method": true, "net_moment_μB_per_formula_unit": 0.0, "dimensions_of_bonding": 3, "is_polar": false, "nearest_neighbours_Å": {"Au–Se": 2.54, "Pu–Se": 2.86, "K–Se": 3.31}, "neighbours": {"K": "8 Se (2 at 3.31, 4 at 3.49 and 2 at 3.54 Å)", "Au": "4 Se (2 at 2.54 and 2 at 2.68 Å) [AuSe₄ tetrahedron, angles 103 to 123°]", "Pu": "6 Se at 2.86 Å [PuSe₆ octahedron, angles 85 to 95°]", "Se1": "2 Au at 2.68 Å, 2 Pu at 2.86 Å and 2 K at 3.31 Å", "Se2": "1 Au at 2.54 Å, 2 Pu at 2.86 Å and 3 K (2 at 3.49 and 1 at 3.54 Å)"}, "shortest_distances_of_other_pairs_Å": {"Au–Pu": 3.47, "K–Au": 3.58}, "lowest_mixture_of_other_formulas": [{"formula": "KPuSe2", "space_group": "R-3m", "share_of_atoms": 0.4, "formation_energy_eV_per_atom": -1.837, "structure_is_from": "Alexandria"}, {"formula": "KAuSe2", "space_group": "P4/mbm", "share_of_atoms": 0.267, "formation_energy_eV_per_atom": -0.683, "structure_is_from": "the Materials Project"}, {"formula": "Pu2Se5", "space_group": "P4_2/nmc", "share_of_atoms": 0.233, "formation_energy_eV_per_atom": -1.448, "structure_is_by_analogy": true}, {"formula": "Au", "share_of_atoms": 0.1}], "energy_above_that_mixture_meV_per_atom": -1}, "notes_on_the_results": {"notes": ["Through its 4 Se, Au shares edges with 4 Pu, and corners with 2 Au (Au–Se–Au 103°). Through its 6 Se, Pu shares edges with 4 Au and 2 Pu, and corners with 2 Pu (Pu–Se–Pu 139°). That count leaves out K.", "Its gap is called direct or indirect in the zone of the magnetic cell, which is twice as large as the crystal's primitive cell and folds its bands. r²SCAN puts the filled 5f levels of plutonium too high and the empty ones too low, so the real gap may be much wider than r²SCAN's.", "Its bands and formation energy have no values with spin–orbit coupling, since the further runs for that didn't find the crystal's gap again, even without the coupling. In r²SCAN+rVV10 their gaps are 0.12 eV with it and 0.27 eV without it, on their own k-mesh."]}, "run_times": {"relaxation_and_ground_state": ["The learned potential PET-OMat, first guess at the structure, which DFT may not use (12 atoms): 8 s on 4 vCPUs (AMD EPYC).", "r²SCAN+rVV10 single point, 3 runs (12 atoms, 48 k-points, spin-polarised): from 1.8 min (light settings) to 2.9 min on 4 vCPUs (Intel Xeon), summing to 7.1 min.", "r²SCAN+rVV10 single point, 13 runs (spin-polarised): from 25 s (12 atoms, 48 k-points, light settings) to 4.1 min (48 atoms, 32 k-points, light settings) on 16 vCPUs, summing to 20 min.", "r²SCAN+rVV10 relaxation, 2 runs (12 atoms, spin-polarised, 7 steps): 2.4 min (81 k-points) and 2.5 min (144 k-points) on 16 vCPUs (AMD EPYC).", "r²SCAN+rVV10 single point with band energies, 3 runs (24 atoms, spin-polarised): from 71 s (72 k-points, bands at 28 k-points) to 4.5 min (72 k-points, bands at 74 k-points) on 16 vCPUs, summing to 8.5 min.", "r²SCAN+rVV10+SOC single point with band energies (24 atoms, 20 k-points, bands at 13 k-points): 31 min on 16 vCPUs (Intel Xeon).", "Together these used 17 vCPU-hours."]}}